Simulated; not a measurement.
{"formula": "Rb2KHoF6", "space_group": "Fm-3m", "property": "large polarons", "method": {"name": "r²SCAN, by Fröhlich's model and Feynman's solution of it, from the band masses, the Born charges and the vibrations at Γ", "program": "our DFT code", "known_error": "In our tests on six simple semiconductors and halides, the electrons' coupling lay within 20% of the value that follows from measurements in five (listed by Devreese, arXiv:cond-mat/0004497) and was half of it in CuCl (whose measured phonon we took from memory), and holes, edges of d or f bands and compounds of Pb, Bi or Po weren't tested; none of those tests used our PAW files with 4f in the core."}, "notes": ["With 4f held in the core, the band edges are those of the other electrons, and the real crystal may have a 4f level between them.", "Masses are in electron masses, at the polar phonons' energy from each band edge, and α is the Fröhlich coupling. The model leaves out short-range forces, which can trap a carrier whatever its α.", "The remaining notes are on the crystal's structure and ground state.", "Ho is calculated as trivalent, with its 4f electrons held in the core, so their moment and levels are left out. Its PAW file is pslibrary's, regenerated with an added f projector that was set by agreement with VASP.", "The gap in r²SCAN is usually too narrow, but the 4f levels that are left out, above all Pr's and Tb's, can really lie inside a wide gap, and make the real one narrower still."], "caution": "Some of these results are doubtful; see the notes after them.", "structure": {"cell": {"a": 9.293}, "sites": [["Rb", "8c", 0.25, 0.25, 0.25], ["K", "4a", 0, 0, 0], ["Ho", "4b", 0.5, 0.5, 0.5], ["F", "24e", 0.2694, 0, 0]], "relaxed_in": "r²SCAN", "starting_structure": "a calculated one from the Open Quantum Materials Database"}, "values": {"electron_frohlich_coupling": null, "electron_polaron_binding_meV": null, "electron_polaron_mass_m_e": null, "hole_frohlich_coupling": null, "hole_polaron_binding_meV": null, "hole_polaron_mass_m_e": null, "mean_longitudinal_polar_phonon_meV": null}, "ground_state": {"method": "r²SCAN", "program": "our DFT code", "energy_above_hull_meV_per_atom": 29, "magnetic_order_without_4f_moments": "none"}, "notes_on_the_results": {"notes": ["A vibration at Γ is imaginary, at 90i cm⁻¹, so the crystal would distort. That vibration's kinetic energy is 100% F.", "ε∞ is 1.98. What follows is for the undistorted crystal, and leaves out any vibration that stays imaginary with the long wave's own field. By the others, 1/ε∞ − 1/ε₀, as a mean over directions, is 0.531, which is over 1/ε∞, as it can be only in an unstable crystal. The longitudinal polar modes that screen most lie between 9 and 59 meV. One mean stands for them only roughly. Of all this, only ε∞ counts as a value.", "Electrons, at Γ: the conductivity mass is 0.53, and α uses ⟨√m⟩² = 0.53. Summed over the polar modes, α is 10.36, and with a mean phonon of 21 meV the length √(ħ/2mω) is 18.4 Å. The polaron is bound by 305 meV, and its mass is 71. The polaron's binding and mass are unsure, since so strongly coupled a carrier may well trap itself and hop, which a large polaron's model doesn't describe. None of these numbers for the electrons counts as a value, since the crystal would distort.", "Holes, at Γ: the conductivity mass is 6.3, and α uses ⟨√m⟩² = 6.8, over 6 bands. Summed over the polar modes, α is 37.20, and with a mean phonon of 21 meV the length √(ħ/2mω) is 5.1 Å. The polaron is bound by 3200 meV, and its mass is 350000. With the band's anisotropy, the coupling is taken to add to the polaron's mass as α = 41.13 would in a round band. The bands' mixing, which is left out, would make the polaron heavier. By direction and band, the masses run from about 0.76 to 76 or more, so one mass stands for them only roughly. The polaron's binding and mass are unsure, since so strongly coupled a carrier may well trap itself and hop, which a large polaron's model doesn't describe. None of these numbers for the holes counts as a value, since the crystal would distort.", "The remaining notes are on the crystal's structure and ground state.", "The crystal lies 29 meV per atom above another structure of this formula, one built by analogy with a form of Rb₂KYF₆, in space group P2_1/c."]}, "run_times": {"this_property": ["Our DFT code, r²SCAN DFPT Γ-point phonons, permittivity and Born charges with their ground state (10 atoms, 4×4×4 k-mesh): 57 s on 16 vCPUs (Intel Xeon).", "Our DFT code, r²SCAN single point with band energies (10 atoms, 4×4×4 k-mesh, bands at 49 k-points): 13 s on 4 vCPUs (Intel Xeon).", "Together these used 16 vCPU-minutes."]}}